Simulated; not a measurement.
{"material": "amorphous Hf₆₆Al₁₉Ti₁₅ oxide", "family": "amorphous high-κ oxides", "design": {"base": "Hf", "second": "Al", "second_percent": 19, "third": "Ti", "third_percent": 15, "fourth": null, "fourth_percent": 0, "nitrogen": 0}, "nominal_atomic_percent": {"Al": 6.54, "Hf": 22.72, "O": 65.58, "Ti": 5.16}, "method": "One cell of this glass, which learned potentials quenched from the melt and DFT then relaxed. One cell's values scatter about the glass's. Springs kept the hot anions from pairing. So fast a quench leaves more disorder than a real glass has, and the composition may really crystallise or unmix. VASP then calculated the cells in r²SCAN+rVV10 at one k-point, without spin. A cell counts as relaxed if no force is over 0.15 eV/Å. A learned potential proposes how the ions follow a strain or a field, and directions in which it slides are pinned. That can leave one cell's modulus a fifth too high. The moduli are Voigt's averages, an upper bound. Neighbours are counted within 1.32 times the cation's usual distance to its three nearest anions, and their means are over the cations. The mean bond length averages each kind of bond's median. The formation energy is from the elements' crystals and molecules, whose runs had their own cutoff and k-meshes, with no correction. The electrons' responses are plain r²SCAN's. The spectrum is of independent electrons on a finer mesh, with the empty bands raised by HSE06's shift. Tauc's line is fitted where α is 30,000 to 200,000 per cm, and no gap is given where it ends well below the cells' lowest transitions. The index is at 633 nm, from ε∞ in a finite field, with that spectrum's dispersion.", "check_against_measurements": {"summary": "Against measurements on dense films and bulk glasses of oxides and oxynitrides, this method's mean error, and its root-mean-square error in a change, were: density 1% low and 5% (45 cases); Young's modulus 18% low and 21% (29 cases); index 1% high and 3% (34 cases); dielectric constant κ 3% low and 37% (76 cases); Tauc gap 13% low and 23% (31 cases, and 1 with no value). Over amorphous materials of all sorts, they were 1% high and 2% for 50 bond lengths, and 1% high and 13% for 53 coordination numbers. No formation energy or thermal conductivity was compared.", "properties": {"density": {"bar": "met", "least_change_taken_as_resolved": "12%"}, "Young's modulus": {"bar": "missed, with an error in a change of 21% (23% among films), against a bar of 11% and 64% for predicting no change", "least_change_taken_as_resolved": "26%"}, "refractive index": {"bar": "missed, with an error in a change of 4.1% among films, against a bar of 3.5% and 19% for predicting no change", "least_change_taken_as_resolved": "7%"}, "dielectric constant κ": {"bar": "missed, with an error in a change of 37% (45% among films), against a bar of 15% and 90% for predicting no change", "least_change_taken_as_resolved": "57%"}, "Tauc gap": {"bar": "missed, with an error in a change of 23%, against a bar of 9% and 39% for predicting no change", "least_change_taken_as_resolved": "26%"}, "mean bond length": {"bar": "missed, with an error in a change of 2.7% among films, against a bar of 2% and 22% for predicting no change", "least_change_taken_as_resolved": "4%"}, "mean coordination number": {"bar": "missed, with an error in a change of 13% (15% among films), against a bar of 10% and 69% for predicting no change", "least_change_taken_as_resolved": "17%"}}}, "atoms_in_the_cell": {"Al": 8, "Hf": 22, "O": 66, "Ti": 5}, "density_g_per_cm3": 7.778, "youngs_modulus_gpa": 145.143, "mean_coordination": 6.057, "mean_bond_length_angstrom": 2.038, "formation_energy_ev_per_atom": -3.575, "static_dielectric_constant": 19.285, "refractive_index": 2.086, "tauc_gap_ev": 4.186, "bulk_modulus_gpa": 146.422, "shear_modulus_gpa": 54.369, "electronic_dielectric_constant": 4.215, "hse06_gap_between_levels_at_gamma_ev": 4.336, "failures": [], "structure_from_the_learned_potential": {"cubic_cell_side_angstrom": 10.524, "positions_angstrom": {"Al": [[5.087, 0.825, 0.976], [10.072, 5.269, 0.876], [10.28, 9.379, 7.576], [5.534, 2.626, 5.053], [4.775, 6.127, 8.427], [3.773, 8.863, 9.19], [7.762, 1.308, 9.402], [1.737, 0.991, 8.613]], "Hf": [[8.022, 0.885, 5.942], [1.401, 4.605, 4.046], [0.581, 1.673, 5.865], [4.518, 5.011, 2.525], [6.719, 8.924, 7.523], [7.615, 6.364, 2.496], [2.012, 10.272, 0.725], [9.105, 7.83, 5.301], [10.403, 2.315, 1.182], [5.448, 3.544, 10.338], [7.722, 6.18, 8.708], [7.427, 3.211, 2.664], [2.381, 5.472, 10.165], [1.245, 6.674, 6.786], [8.756, 4.166, 5.611], [4.202, 8.245, 2.259], [10.066, 3.766, 8.721], [5.144, 1.361, 7.978], [2.678, 1.739, 3.441], [2.883, 3.63, 7.119], [0.887, 7.419, 2.191], [7.021, 9.047, 0.765]], "O": [[9.669, 9.763, 9.226], [9.03, 3.936, 1.566], [4.885, 6.233, 6.658], [0.538, 8.887, 0.736], [0.579, 5.4, 2.435], [2.304, 9.867, 9.222], [2.291, 5.163, 5.883], [7.85, 7.217, 6.962], [9.717, 0.727, 4.743], [4.033, 9.077, 4.171], [5.842, 8.763, 5.755], [6.602, 2.578, 8.901], [10.458, 3.541, 4.98], [4.07, 9.247, 0.396], [7.417, 10.416, 4.176], [0.703, 0.297, 7.33], [9.207, 2.236, 9.808], [9.267, 6.833, 1.563], [0.692, 3.991, 0.039], [9.207, 2.321, 6.81], [6.025, 2.336, 1.415], [3.147, 3.914, 3.359], [7.438, 2.656, 4.888], [6.078, 7.445, 1.566], [8.066, 7.895, 9.886], [0.774, 6.572, 0.181], [10.351, 8.691, 3.627], [9.157, 5.347, 9.823], [1.226, 1.37, 10.298], [6.107, 5.181, 9.245], [4.893, 9.837, 8.183], [8.538, 9.43, 1.792], [5.612, 9.996, 2.253], [8.622, 4.696, 7.532], [1.811, 0.254, 4.616], [10.095, 6.077, 5.659], [2.27, 8.994, 2.503], [5.644, 3.849, 3.759], [8.723, 9.474, 6.545], [0.461, 0.485, 2.08], [8.095, 4.917, 3.838], [4.738, 6.661, 3.706], [3.174, 1.592, 7.756], [6.713, 0.287, 10.467], [5.898, 7.572, 8.732], [3.798, 4.332, 0.705], [0.079, 7.691, 8.253], [3.104, 6.622, 1.529], [7.707, 7.587, 3.987], [3.38, 0.961, 1.726], [0.501, 8.558, 6.013], [2.27, 2.656, 5.318], [1.066, 2.739, 7.77], [8.712, 1.592, 2.298], [4.83, 3.115, 6.594], [5.921, 0.888, 5.984], [1.058, 2.815, 2.772], [4.66, 1.403, 4.024], [1.233, 5.241, 8.29], [3.759, 4.551, 8.732], [2.848, 7.967, 6.172], [7.342, 0.373, 7.944], [4.518, 1.705, 9.976], [3.358, 7.082, 9.098], [6.424, 4.809, 1.55], [1.758, 6.987, 4.062]], "Ti": [[9.456, 10.49, 2.98], [9.977, 8.145, 9.986], [1.845, 8.857, 4.604], [4.504, 7.441, 5.424], [5.612, 10.279, 4.311]]}}, "structure_relaxed_by_dft": {"cubic_cell_side_angstrom": 10.51, "positions_angstrom": {"Al": [[5.076, 0.817, 0.972], [10.052, 5.262, 0.886], [10.286, 9.354, 7.538], [5.545, 2.628, 5.056], [4.775, 6.122, 8.442], [3.76, 8.857, 9.167], [7.738, 1.32, 9.393], [1.716, 0.999, 8.599]], "Hf": [[8.028, 0.885, 5.943], [1.394, 4.593, 4.051], [0.59, 1.666, 5.837], [4.514, 5.006, 2.516], [6.708, 8.913, 7.516], [7.578, 6.357, 2.516], [2.0, 10.264, 0.729], [9.099, 7.818, 5.286], [10.382, 2.31, 1.189], [5.42, 3.54, 10.32], [7.72, 6.169, 8.692], [7.413, 3.201, 2.659], [2.373, 5.463, 10.18], [1.262, 6.665, 6.759], [8.742, 4.164, 5.604], [4.188, 8.229, 2.253], [10.058, 3.77, 8.712], [5.128, 1.36, 7.954], [2.71, 1.77, 3.438], [2.871, 3.626, 7.124], [0.836, 7.423, 2.213], [6.981, 9.006, 0.71]], "O": [[9.692, 9.756, 9.196], [9.022, 3.93, 1.575], [4.924, 6.24, 6.672], [0.54, 8.866, 0.736], [0.597, 5.397, 2.43], [2.292, 9.861, 9.212], [2.311, 5.164, 5.868], [7.837, 7.209, 6.945], [9.706, 0.721, 4.731], [4.007, 9.061, 4.174], [5.841, 8.757, 5.735], [6.579, 2.579, 8.875], [10.444, 3.527, 4.977], [4.072, 9.231, 0.389], [7.413, 10.395, 4.161], [0.701, 0.298, 7.307], [9.184, 2.24, 9.803], [9.241, 6.808, 1.598], [0.688, 3.988, 0.051], [9.189, 2.327, 6.8], [6.003, 2.329, 1.417], [3.145, 3.91, 3.356], [7.439, 2.638, 4.866], [6.055, 7.429, 1.558], [8.081, 7.893, 9.851], [0.766, 6.566, 0.188], [10.295, 8.677, 3.619], [9.147, 5.346, 9.821], [1.215, 1.374, 10.287], [6.107, 5.179, 9.258], [4.88, 9.814, 8.149], [8.493, 9.408, 1.756], [5.587, 9.972, 2.257], [8.615, 4.693, 7.529], [1.817, 0.273, 4.596], [10.088, 6.058, 5.633], [2.252, 8.984, 2.504], [5.642, 3.854, 3.765], [8.718, 9.455, 6.533], [0.424, 0.463, 2.059], [8.083, 4.904, 3.836], [4.747, 6.657, 3.701], [3.161, 1.59, 7.749], [6.682, 0.287, 10.444], [5.902, 7.572, 8.765], [3.766, 4.298, 0.721], [0.087, 7.667, 8.225], [3.119, 6.605, 1.51], [7.672, 7.582, 4.004], [3.373, 0.956, 1.726], [0.521, 8.54, 5.996], [2.275, 2.671, 5.315], [1.063, 2.726, 7.762], [8.682, 1.584, 2.296], [4.821, 3.103, 6.593], [5.926, 0.885, 5.98], [1.056, 2.797, 2.784], [4.679, 1.41, 4.017], [1.246, 5.215, 8.263], [3.771, 4.546, 8.739], [2.875, 7.965, 6.181], [7.346, 0.366, 7.94], [4.499, 1.697, 9.959], [3.344, 7.078, 9.075], [6.402, 4.798, 1.548], [1.762, 7.006, 4.074]], "Ti": [[9.406, 10.464, 2.965], [9.988, 8.145, 9.951], [1.904, 8.867, 4.596], [4.517, 7.421, 5.422], [5.614, 10.259, 4.303]]}}, "run_times": ["melt and quench on the learned potential PET-MAD-S 1.6 (with VASP's single points, to correct its pressure), 6 runs (96 to 101 atoms): 4,054 to 19,964 s each on 4 vCPUs (AMD EPYC, Intel Xeon).", "r²SCAN+rVV10 relaxation in VASP, 6 runs (96 to 101 atoms): 464 to 2,108 s each on 16 vCPUs (AMD EPYC, Intel Xeon).", "r²SCAN response to a field in VASP, 4 runs (96 to 101 atoms): 1,129 to 1,856 s each on 16 vCPUs (AMD EPYC).", "r²SCAN+rVV10 force constants in VASP, 4 runs (96 to 101 atoms): 753 to 1,226 s each on 16 vCPUs (AMD EPYC).", "r²SCAN+rVV10 elastic constants in VASP, 6 runs (96 to 101 atoms): 1,473 to 3,619 s each on 16 vCPUs (AMD EPYC).", "HSE06 levels in VASP, 4 runs (96 to 101 atoms): 159 to 281 s each on 16 vCPUs (AMD EPYC, Intel Xeon).", "r²SCAN optical spectrum in VASP, 4 runs (96 to 101 atoms): 527 to 1,198 s each on 16 vCPUs (AMD EPYC)."]}